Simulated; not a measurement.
{"formula": "YPd2Pt", "space_group": "P4/mmm", "property": "electric field gradients and quadrupole couplings", "method": {"name": "r²SCAN", "program": "our DFT code", "known_error": "These runs use's own PAW data, which differ from the ground state's."}, "notes": ["The gradients are for atoms at rest. Vzz is the tensor's principal value of largest size. A coupling is the size of eQVzz/h, for the isotope's tabulated quadrupole moment Q (Stone, IAEA, INDC(NDS)-0833, 2021).", "Spin–orbit coupling is left out, which can move the gradients at and beside Pt. In our tests it moved some heavy elements' by next to nothing, and Bi's in Bi₂Se₃ by over half.", "We haven't compared a gradient at Pt with measurement, so the known error doesn't cover it."], "caution": "Some of these results are doubtful; see the notes after them.", "structure": {"cell": {"a": 4.107, "c": 4.074}, "sites": [["Y", "1a", 0, 0, 0], ["Pd", "2e", 0, 0.5, 0.5], ["Pt", "1c", 0.5, 0.5, 0]], "relaxed_in": "r²SCAN", "starting_structure": "a calculated one from the Alexandria database"}, "values": {"sites": {"Y": {"Vzz_1e21_V_per_m2": 1.69, "asymmetry": 0.0}, "Pd": {"Vzz_1e21_V_per_m2": -8.63, "asymmetry": 0.02, "isotope": "105Pd", "quadrupole_coupling_size_MHz": 138, "highest_NQR_line_MHz": 41.3}, "Pt": {"Vzz_1e21_V_per_m2": -17.2, "asymmetry": 0.0, "Vzz_axis": "along c"}}}, "ground_state": {"method": "r²SCAN", "program": "our DFT code", "energy_above_hull_meV_per_atom": 0, "magnetic_order": "none"}, "notes_on_the_results": {"notes": ["By Löwdin's projections in our DFT code, Pt's d orbitals hold 9.10 electrons, and dxy + dx²−y² − (dxz + dyz)/2 − dz² is +0.02, with z along the axis of Vzz. These counts move charge from anions to cations, so they compare only between sites with like neighbours, and to about 0.03 electron. A positive imbalance makes Vzz more positive, but uneven p orbitals, which aren't counted, often outweigh it.", "The gradient at Pd and Pt is what is left of large parts that cancel. In our repeats of gradients over 0.3 × 10²¹ V/m² that passed our other checks, our DFT code's and VASP's sizes differed by over a quarter at 3 of 36 sites of Pd.", "At Y and Pd, a coarser mesh of k-points may change the gradient by up to a quarter, or by 0.04 × 10²¹ V/m² where it is small."]}, "run_times": {"this_property": ["Our DFT code, r²SCAN single point with electric field gradients (4 atoms, 14,400 k-points): 1.9 min on 4 vCPUs (Intel Xeon).", "Our DFT code, r²SCAN single point with electric field gradients on a coarser k-mesh as a check (4 atoms, 5,488 k-points): 40 s on 4 vCPUs (Intel Xeon).", "Our DFT code, r²SCAN single point (4 atoms, 3,136 k-points): 21 s on 4 vCPUs (AMD EPYC).", "Together these used 12 vCPU-minutes."]}}